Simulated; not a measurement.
{"material": "amorphous SiO₂/largely crystalline HfO₂ with an oxide layer of 50% Al and 50% Po", "family": "dipole layers between amorphous silica and largely crystalline hafnia", "design": {"dopant": "Al", "codopant": "Po", "share": 50}, "added_cations_1e14_per_cm2": {"Al": 3.63, "Po": 3.63}, "method": "Learned potentials made this structure. NEP89 quenched the two films, and PET-MAD relaxed them, and then, with every mass set to 25 u, melted the middle of the stack at 5000 K, held it at 3200 K for 4.5 ps, cooled it to 1400 K in 9 ps and then to 100 K, and relaxed it. r²SCAN at 500 eV (PAW, Γ point, dipole correction) then relaxed it for up to 12 steps, towards 0.12 eV/Å. Atoms tagged 0 stayed where the potentials put them, and those tagged 2 moved as one body. The undoped stacks' and crystalline oxides' values were calculated beforehand in the DFT code, with the same PAW files. A threshold shift is the vacuum step of a blank, which is the same stack with a layer of HfO₂, less this stack's.", "check_against_measurements": "This method missed its check: for six elements, differences between mean shifts were 0.32 V off, where 0.25 was allowed and predicting no change gives 0.44. That supports a large change's direction, and not its size. The other quantities are unchecked. Measured with Al alone, in other stacks: +40 mV for each 10¹⁴/cm² (Suarez-Segovia et al., IEEE Electron Device Letters), and +0.12 V for 0.56 nm of its oxide (Zheng et al., IEEE Transactions on Electron Devices, 2022). No measured shift was compared for Po.", "limits": "There is no silicon channel, gate metal or fixed charge, and the layer was put at the interface by hand. The potentials have no explicit long-range electrostatics. PET-MAD's energies favour large dipoles more than r²SCAN's do, so it probably exaggerates differences between layers. The slab's free faces can set its gap. The melt's height is fixed by an assumed volume for each oxide, which the added thickness mostly repeats.", "note": "This is one small glass. Its step scatters from glass to glass by 0.6 to 1.2 V, depending on the layer, so only the mean of many is a prediction. A state's shares are as the DFT code divides it among the atoms, and another division would give other shares.", "zero_of_the_shifts": "The blank only adds HfO₂ to HfO₂, which should shift nothing, yet its vacuum step lies 0.26 ± 0.05 V from that of the stack with no layer, for an unknown cause. So the zero of these shifts is unsure by about that much, and those from the blank were mostly more negative than the measured ones.", "threshold_shift_of_all_cells_V": {"mean": -0.625, "standard_error": 0.078, "cells": 123, "mean_from_the_stack_with_no_layer": -0.358}, "r2SCAN": {"vacuum_step_hafnia_less_silica_eV": -1.623, "slab_gap_eV": 3.586, "highest_filled_state_shares": {"O": 0.86, "Si": 0.02, "Hf": 0.02, "Al": 0.0, "Po": 0.11}, "lowest_empty_state_shares": {"O": 0.47, "Si": 0.01, "Hf": 0.08, "Al": 0.0, "Po": 0.44}, "threshold_shift_V": 0.647, "largest_force_left_eV_per_angstrom": 0.351, "dopants": {"Al": {"effective_coordination_number": 4.6, "oxygen_bond_angstrom": 1.819, "share_of_its_oxygens_on_Si": 0.33, "share_of_its_oxygens_on_Hf": 0.53}, "Po": {"effective_coordination_number": 4.22, "oxygen_bond_angstrom": 2.138, "share_of_its_oxygens_on_Si": 0.25, "share_of_its_oxygens_on_Hf": 0.5}}, "Si_O_Si_bridges": 44, "oxygens_on_one_Si": 8, "O_O_bonds": 0}, "structure_from_the_learned_potentials": {"cell_angstrom": [10.5, 10.5, 29.0], "elements": "O O O O O O Si O Si Si Si O O O O O Si Si Si O O O O O O Si Si Si O O O Si O O O O Si O O O O Si O O O O Si Si O O Si Si O O Si O O O O O Si Si Si Si O O O Si O O O Si O O Hf O O Hf O Hf O O O Hf O Hf O O O O Hf O Hf Hf Hf Hf O O O O O O Hf O O O Hf O Hf O O O O Hf O O Hf Hf O O O Hf O O Hf O Hf O O O Hf Hf O O O Hf Hf O O O O Hf O O O Al O Po Al O Al O O Al O Po O O O Po O Po O O O O", "tags": "1011100110110100010100100110001000010111100100001000111100111110010101012111221222212211122121112112112221111211222212122112211221112212211122211111111111111111111111", "positions_angstrom": [[7.734, 2.654, 9.725], [5.072, 6.774, 6.461], [5.779, 5.9, 9.807], [8.04, 4.482, 11.676], [1.484, 8.304, 11.76], [7.881, 7.636, 6.123], [1.552, 8.604, 6.466], [5.839, 8.244, 11.033], [4.206, 5.558, 9.751], [4.148, 9.952, 6.298], [8.428, 0.231, 11.72], [3.391, 6.827, 10.299], [2.979, 3.093, 6.368], [3.647, 2.202, 12.444], [3.766, 5.393, 8.19], [9.77, 1.144, 8.555], [4.413, 2.364, 6.599], [4.59, 8.097, 15.203], [8.202, 1.289, 8.959], [4.006, 4.245, 10.713], [1.189, 4.68, 7.95], [5.832, 3.13, 6.291], [1.852, 0.366, 12.068], [2.469, 7.542, 7.33], [9.342, 5.638, 5.402], [1.956, 6.905, 11.083], [3.415, 0.7, 11.845], [9.357, 4.074, 5.849], [6.7, 7.83, 8.315], [0.802, 9.751, 7.329], [1.004, 6.7, 9.799], [0.252, 5.694, 8.81], [4.373, 0.968, 5.751], [9.897, 6.681, 7.81], [2.63, 5.498, 5.867], [8.053, 6.93, 10.439], [3.447, 0.871, 8.752], [8.425, 1.839, 12.063], [0.728, 9.838, 9.862], [6.033, 2.931, 11.83], [9.761, 6.31, 12.327], [7.42, 2.819, 6.571], [1.883, 1.278, 8.569], [9.0, 0.714, 14.809], [0.444, 3.66, 5.761], [4.423, 2.023, 8.188], [1.805, 4.212, 6.493], [0.62, 0.262, 8.569], [7.397, 9.979, 12.716], [3.784, 10.035, 7.891], [9.432, 7.019, 6.27], [6.34, 7.835, 6.737], [8.668, 4.026, 17.861], [9.743, 4.961, 9.855], [6.586, 7.305, 9.889], [1.955, 5.727, 12.22], [8.34, 2.939, 5.163], [7.462, 1.465, 7.504], [3.826, 7.419, 12.664], [3.798, 0.69, 10.285], [4.548, 3.505, 12.062], [8.938, 5.716, 11.082], [4.946, 8.527, 12.384], [3.541, 6.37, 6.916], [8.438, 3.956, 7.247], [7.968, 0.125, 10.114], [2.795, 9.296, 5.593], [7.564, 3.001, 11.299], [5.598, 9.187, 6.173], [9.869, 10.065, 12.009], [0.24, 7.899, 5.726], [0.846, 9.743, 11.461], [7.88, 3.07, 21.819], [3.672, 1.288, 20.242], [2.572, 6.48, 19.71], [1.23, 6.558, 18.146], [7.88, 10.071, 21.819], [4.042, 1.316, 22.316], [4.364, 10.044, 12.431], [1.376, 6.566, 23.411], [7.924, 1.318, 23.776], [10.408, 6.568, 22.017], [10.407, 3.067, 22.019], [7.884, 3.236, 19.599], [2.671, 4.816, 23.787], [1.376, 3.066, 23.412], [9.19, 6.724, 18.088], [9.766, 5.685, 15.584], [8.634, 1.376, 20.148], [7.923, 4.818, 23.774], [6.631, 3.065, 23.406], [3.903, 8.397, 20.133], [9.294, 4.817, 22.304], [2.417, 2.948, 19.655], [5.176, 4.737, 18.386], [7.972, 10.009, 19.659], [0.23, 1.316, 23.832], [1.251, 1.187, 19.333], [6.641, 6.348, 17.842], [5.484, 1.315, 23.837], [4.269, 6.5, 15.01], [4.479, 4.556, 13.373], [1.377, 10.065, 23.412], [0.23, 4.817, 23.833], [2.63, 6.569, 21.83], [9.511, 1.702, 17.462], [10.465, 4.946, 18.404], [9.196, 4.89, 20.142], [5.297, 1.36, 17.545], [10.406, 10.066, 22.02], [9.146, 8.241, 20.194], [3.679, 2.824, 18.072], [5.154, 10.066, 22.024], [6.63, 6.565, 23.405], [2.671, 1.319, 23.788], [5.483, 8.315, 23.837], [5.209, 8.358, 18.441], [9.294, 1.316, 22.304], [1.256, 3.507, 17.789], [2.629, 3.07, 21.829], [7.881, 6.57, 21.819], [7.767, 6.517, 19.639], [1.447, 9.556, 17.801], [2.671, 8.318, 23.786], [4.043, 8.316, 22.314], [1.402, 8.298, 20.094], [0.085, 8.214, 18.64], [5.484, 4.816, 23.837], [7.923, 8.317, 23.773], [0.384, 3.081, 15.143], [2.593, 10.079, 19.703], [8.042, 6.555, 16.176], [0.229, 8.315, 23.834], [5.155, 3.066, 22.024], [6.384, 10.369, 18.504], [6.631, 10.065, 23.406], [9.294, 8.316, 22.304], [3.825, 4.695, 20.067], [1.984, 5.364, 14.71], [5.589, 8.398, 16.444], [5.155, 6.565, 22.022], [4.042, 4.816, 22.316], [2.629, 10.072, 21.83], [1.514, 1.015, 16.487], [8.342, 8.38, 15.494], [2.84, 10.232, 16.527], [3.954, 1.12, 16.021], [8.742, 2.513, 15.871], [0.327, 0.621, 17.852], [6.808, 1.547, 16.234], [5.339, 5.062, 14.979], [6.18, 2.804, 18.677], [5.019, 4.219, 16.441], [3.195, 6.004, 13.521], [6.978, 5.546, 14.92], [7.325, 10.024, 14.817], [6.609, 4.888, 19.932], [3.906, 10.053, 18.05], [3.241, 8.938, 15.417], [2.351, 2.878, 16.112], [4.096, 6.578, 18.34], [0.185, 4.954, 13.877], [5.626, 8.467, 13.923], [6.685, 8.228, 19.776], [1.31, 4.753, 19.945], [9.492, 9.903, 18.323]]}, "structure_after_r2SCAN": {"cell_angstrom": [10.5, 10.5, 29.0], "elements": "O O O O O O Si O Si Si Si O O O O O Si Si Si O O O O O O Si Si Si O O O Si O O O O Si O O O O Si O O O O Si Si O O Si Si O O Si O O O O O Si Si Si Si O O O Si O O O Si O O Hf O O Hf O Hf O O O Hf O Hf O O O O Hf O Hf Hf Hf Hf O O O O O O Hf O O O Hf O Hf O O O O Hf O O Hf Hf O O O Hf O O Hf O Hf O O O Hf Hf O O O Hf Hf O O O O Hf O O O Al O Po Al O Al O O Al O Po O O O Po O Po O O O O", "tags": "1011100110110100010100100110001000010111100100001000111100111110010101012111221222212211122121112112112221111211222212122112211221112212211122211111111111111111111111", "positions_angstrom": [[7.796, 2.675, 9.694], [5.072, 6.774, 6.461], [5.831, 5.863, 9.798], [8.0, 4.473, 11.655], [1.522, 8.275, 11.748], [7.881, 7.636, 6.123], [1.552, 8.604, 6.466], [5.87, 8.261, 10.931], [4.258, 5.524, 9.72], [4.148, 9.952, 6.298], [8.472, 0.24, 11.698], [3.445, 6.803, 10.257], [2.979, 3.093, 6.368], [3.678, 2.15, 12.409], [3.766, 5.393, 8.19], [9.77, 1.144, 8.555], [4.413, 2.364, 6.599], [4.798, 7.898, 14.979], [8.202, 1.289, 8.959], [4.052, 4.155, 10.601], [1.189, 4.68, 7.95], [5.832, 3.13, 6.291], [1.871, 0.338, 12.071], [2.469, 7.542, 7.33], [9.342, 5.638, 5.402], [2.015, 6.898, 11.04], [3.438, 0.637, 11.827], [9.357, 4.074, 5.849], [6.7, 7.83, 8.315], [0.802, 9.751, 7.329], [1.029, 6.691, 9.788], [0.252, 5.694, 8.81], [4.373, 0.968, 5.751], [9.897, 6.681, 7.81], [2.63, 5.498, 5.867], [8.09, 6.918, 10.473], [3.447, 0.871, 8.752], [8.556, 1.864, 12.033], [0.764, 9.828, 9.854], [6.079, 2.752, 11.713], [9.847, 6.145, 12.353], [7.42, 2.819, 6.571], [1.883, 1.278, 8.569], [9.426, 0.255, 14.942], [0.444, 3.66, 5.761], [4.423, 2.023, 8.188], [1.805, 4.212, 6.493], [0.62, 0.262, 8.569], [7.446, 10.068, 12.718], [3.784, 10.035, 7.891], [9.432, 7.019, 6.27], [6.34, 7.835, 6.737], [8.837, 3.956, 17.302], [9.761, 4.947, 9.859], [6.634, 7.274, 9.863], [2.055, 5.686, 12.139], [8.34, 2.939, 5.163], [7.462, 1.465, 7.504], [3.901, 7.348, 12.594], [3.816, 0.656, 10.274], [4.622, 3.39, 11.917], [8.959, 5.68, 11.101], [4.999, 8.48, 12.289], [3.541, 6.37, 6.916], [8.438, 3.956, 7.247], [7.969, 0.137, 10.112], [2.795, 9.296, 5.593], [7.62, 2.974, 11.266], [5.598, 9.187, 6.173], [9.894, 10.025, 11.986], [0.24, 7.899, 5.726], [0.874, 9.713, 11.447], [8.246, 2.687, 21.434], [4.017, 0.936, 19.836], [2.858, 6.142, 19.334], [1.529, 6.251, 17.746], [8.245, 9.688, 21.435], [4.407, 0.934, 21.931], [4.371, 9.975, 12.409], [1.741, 6.183, 23.026], [8.289, 0.936, 23.391], [10.773, 6.185, 21.632], [10.772, 2.684, 21.634], [8.296, 2.821, 19.096], [3.036, 4.433, 23.402], [1.742, 2.683, 23.027], [9.508, 6.4, 17.789], [10.156, 5.314, 15.358], [8.963, 0.984, 19.798], [8.289, 4.435, 23.39], [6.996, 2.682, 23.021], [4.216, 8.045, 19.776], [9.659, 4.434, 21.919], [2.717, 2.625, 19.313], [5.499, 4.378, 18.063], [8.28, 9.63, 19.328], [0.595, 0.933, 23.447], [1.534, 0.886, 19.03], [6.882, 6.08, 17.543], [5.849, 0.932, 23.452], [4.534, 6.293, 14.834], [4.64, 4.474, 13.159], [1.742, 9.682, 23.027], [0.595, 4.434, 23.448], [2.995, 6.186, 21.445], [9.744, 1.677, 17.417], [10.793, 4.643, 17.943], [9.558, 4.44, 19.7], [5.55, 0.928, 17.283], [10.772, 9.683, 21.636], [9.497, 7.911, 19.816], [3.954, 2.474, 17.696], [5.52, 9.683, 21.639], [6.996, 6.182, 23.02], [3.036, 0.936, 23.404], [5.848, 7.932, 23.452], [5.542, 7.964, 18.17], [9.659, 0.934, 21.919], [1.594, 3.203, 17.4], [2.994, 2.688, 21.444], [8.246, 6.187, 21.434], [8.1, 6.127, 19.305], [1.71, 9.293, 17.494], [3.037, 7.935, 23.401], [4.408, 7.933, 21.93], [1.71, 7.942, 19.701], [0.379, 7.908, 18.246], [5.849, 4.433, 23.452], [8.288, 7.934, 23.389], [0.488, 2.738, 14.809], [2.889, 9.742, 19.352], [8.356, 6.044, 15.956], [0.594, 7.932, 23.449], [5.52, 2.683, 21.639], [6.638, 9.97, 18.267], [6.996, 9.682, 23.021], [9.66, 7.933, 21.919], [4.166, 4.305, 19.699], [2.236, 4.994, 14.519], [5.816, 8.233, 16.186], [5.52, 6.182, 21.638], [4.407, 4.433, 21.931], [2.994, 9.689, 21.445], [1.707, 0.759, 16.197], [8.658, 7.89, 15.419], [3.013, 9.929, 16.263], [4.141, 0.805, 15.733], [9.09, 2.2, 15.569], [0.527, 0.39, 17.577], [6.997, 0.973, 15.927], [5.578, 4.85, 14.71], [6.532, 2.42, 18.249], [5.216, 3.922, 16.104], [3.362, 5.871, 13.414], [7.251, 5.165, 14.628], [7.681, 9.653, 14.794], [6.983, 4.469, 19.528], [4.166, 9.708, 17.722], [3.395, 8.638, 15.168], [2.758, 2.508, 15.822], [4.383, 6.206, 18.004], [0.46, 4.657, 13.61], [5.801, 8.342, 13.728], [7.023, 7.828, 19.495], [1.636, 4.44, 19.544], [9.752, 9.621, 17.924]]}, "run_times": ["melt and quench of 2 cells with the learned potential PET-MAD, 64 runs (166 atoms): 2,505 to 5,119 s each on 4 vCPUs (AMD EPYC, Intel Xeon).", "r²SCAN relaxation, 127 runs (166 atoms): 404 to 3,787 s each on 16 vCPUs (AMD EPYC, Intel Xeon).", "HSE06 single point, 4 runs (166 atoms): 652 to 1,815 s each on 16 vCPUs (AMD EPYC, Intel Xeon)."]}